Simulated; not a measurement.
{"formula": "Y2RuRhGa", "space_group": "Imm2", "property": "optical response and colour of a metal", "method": {"name": "r²SCAN", "program": "dft", "known_error": "In our tests on 21 metals, its reflectance near 633 nm missed the measured one by 4 percentage points in the median, but by 19 to 28 in copper, TiN and AuAl₂, and in an earlier test by 38 in VN."}, "notes": ["The spectrum is that of independent particles, without local fields or spin–orbit coupling. The free electrons' damping isn't calculated, but taken as 0.1 eV. The transitions between bands are smeared by 0.1 eV, and their lifetimes, which would smooth peaks and dips, are left out.", "A reflectance is a flat surface's at normal incidence, and the colour is that of its mirror reflection in daylight. They and ε are means over polarisations. The film is free-standing and has that mean ε, and the sunlight is AM1.5G. The sphere is far smaller than the wavelength, and a value for a range is a mean over photon energy. The dip is the lowest clear local minimum from 390 to 750 nm, and its place is only rough.", "The lowest plasmon is taken as the first energy at which ε₁ rises through zero with an ε₂ under 2, or under 5 if that zero is sharp. The strongest peak of energy loss can lie far higher. Over 8 eV ε₁ often grazes zero, so the plasmon can be many eV wide, and another zero could have counted. Its energy hasn't been tested against measurement."], "structure": {"cell": {"a": 4.037, "b": 8.389, "c": 5.884}, "sites": [["Y", "4d", 0, 0.298, 0], ["Ru", "2a", 0, 0, 0.2624], ["Rh", "2a", 0, 0, 0.7395], ["Ga", "2b", 0, 0.5, 0.5082]], "relaxed_in": "r²SCAN", "starting_structure": "a calculated one from the Open Quantum Materials Database"}, "values": {"unscreened_plasma_energy_of_free_electrons_eV": 3.9, "least_unscreened_plasma_energy_over_polarisations_eV": 3.1, "polarisation_of_plasmon_and_onset": "along a", "lowest_plasmon_eV": 13.0, "interband_onset_eV": null, "reflectance_percent": {"450 nm": 51, "550 nm": 45, "633 nm": 50, "650 nm": 51}, "permittivity_at_633_nm": {"ε1": 2.0, "ε2": 15}, "dip_in_reflectance": {"wavelength_nm": 550, "reflectance_percent": 45}, "interband_ε2": {"0.5 eV": 42, "0.75 eV": 47, "1 eV": 33, "1.25 eV": 22, "1.5 eV": 21, "2 eV": 15, "3 eV": 18, "5 eV": 6.7}, "colour_CIELAB": {"L*": 74, "a*": 4, "b*": -4, "C*": 6}, "sunlight_absorbed_by_an_opaque_piece_percent": 44, "daylight_through_a_10_nm_film_percent": 29, "width_of_hyperbolic_range_eV": 0.0, "absorption_of_a_small_sphere_in_water_um2_per_um3": {"400 to 700 nm": 14, "700 to 1350 nm": 5.6}, "mean_interband_ε2_from_800_to_2500_nm": 32}, "ground_state": {"method": "r²SCAN", "program": "dft", "energy_above_hull_meV_per_atom": 1, "magnetic_order": "none"}, "notes_on_the_results": {"notes": ["The free electrons' plasma energy is 3.90 eV (5.1 along a, 3.2 along b and 3.1 along c). The plasmon is given for light polarised along a, where the crystal conducts best. That polarisation's ε₁ first rises through zero at 2.33 eV, but with an ε₂ of 13 that is too damped to count as a plasmon. The lowest zero that is sharp, or has little loss, is the plasmon at 13.00 eV.", "Up to 8 eV, the mean ε₂ of the transitions between bands has a local peak of 18 at 2.7 eV. For light polarised along a, the ε₂ of the transitions between bands is already over 1 at 0.3 eV, the lowest energy that is looked at, so no onset is given. A clear window, in which it stays under 1 just above the plasmon, is looked for only where the plasmon lies under 5 eV.", "At 633 nm, by axis, ε is −6.6 + 13i along a, 6.7 + 15i along b and 6.1 + 18i along c. Depending on the polarisation, it reflects 59% along a, 44% along b and 48% along c, a contrast of 15 points.", "The absorption of a small sphere of it in water has no strong, clear peak between 0.5 and 5 eV, but rises to 74 μm² per μm³ by 5 eV. The sphere's plasmon needs ε₁ near −3.5 and a small ε₂.", "From 1.03 eV to 2.33 eV, ε₁ is negative for one polarisation and positive for another, and that is the widest of several such stretches. But to count as hyperbolic it has to be larger in size than ε₂ in both, and no such range is 0.05 eV wide. Within that stretch it comes nearest at 1.96 eV, where ε is −6.6 + 12i along a, 6.7 + 15i along b and 6.1 + 18i along c."]}, "run_times": {"this_property": ["r²SCAN single point with independent-particle optics (5 atoms, 576 k-points, 50 empty bands): 12 min on 4 vCPUs (AMD EPYC)."]}}